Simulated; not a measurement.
{"formula": "WN2", "space_group": "Fd-3m", "property": "point defect", "of": {"defect": "N on W's site"}, "method": {"name": "r²SCAN supercell at one k-point, searched from several starting structures in PBEsol, relaxed in VASP, given its energies by single points in our DFT code, corrected for its size, and set against HSE06's band edges", "program": "VASP 6.6.1 for the supercells' structures, with our DFT code for their energies, our DFT code for the band edges and the permittivity, and pydefect 0.10.1 for the correction", "known_error": "This sort of defect wasn't checked systematically, but donors' levels deeper than 0.1 eV were 0.4 eV from measured ones on average, and anion vacancies' 0.6 eV; formation energies were 0.5 eV off for Schottky and Frenkel pairs, nearly all in halides, and a like calculation of neutral oxygen vacancies was 0.8 eV off. All those tests but the oxygen vacancies' had VASP's energies for the supercells, and not our DFT code's. The cells weren't relaxed again in our DFT code, which would usually change the energies only slightly."}, "notes": ["Each charge's spin was chosen at a k-point that splits degenerate levels, and in PBEsol unless another came close there, so a higher one may be the true one. Only the nearest neighbours are listed, so longer bonds may be left out."], "caution": "Some of these results are doubtful; see the notes after them.", "values": {"host_band_gap_eV": 1.38, "stable_charges": [3, 2, 1], "further_charges_may_be_stable": true, "transition_levels": [{"charges": "+3/+2", "above_valence_band_eV": 1.18, "below_conduction_band_eV": 0.19}, {"charges": "+2/+1", "above_valence_band_eV": null, "below_conduction_band_eV": null}], "formation_energy_with_fermi_level_at_valence_band_top_eV": {"+3": 2.59, "+2": 3.77, "+1": null}, "formation_energy_with_fermi_level_in_mid_gap_eV": 4.65, "growth_for_these_energies": {"chemical_potentials_from_elements_at_0_K_eV": {"N": 0.0, "W": -1.4}, "in_equilibrium_with": ["the phases into which the crystal would decompose, in its place", "solid W₂N₃ from the Materials Project"]}, "unpaired_electrons": {"+3": 2, "+2": 1}}, "structure": {"origin_choice": 2, "cell": {"a": 8.504}, "sites": [["W", "8a", 0.125, 0.125, 0.125], ["N", "16c", 0, 0, 0]], "relaxed_in": "r²SCAN", "starting_structure": "a calculated one from the Materials Project"}, "ground_state": {"method": "r²SCAN", "program": "our DFT code", "energy_above_hull_meV_per_atom": 166, "magnetic_order": "none"}, "notes_on_the_results": {"notes": ["From another starting structure this defect rearranged the whole cell, so a lower form exists, its energies are upper limits, and its levels may be wrong.", "Charges from +3 to −1 were calculated, in a supercell of 48 atoms whose images lie 12.0 Å apart. There, at one mean-value k-point, away from Γ, VASP relaxed 22 defect structures with PBEsol, and then, with r²SCAN, the best at each charge that the defect held. A relaxation stops, often at its first step in the second functional, once it is predicted to gain under 4 meV more in the first or 8 meV in the second, and that gain is counted. One that runs out of steps may have up to 50 meV left. The size correction (after Kumagai and Oba) uses a static permittivity of 24.", "Aligned by the mean electrostatic potential, HSE06's valence-band top lies 0.37 eV below r²SCAN's, and its conduction-band bottom 0.14 eV above r²SCAN's, whose gap is 0.87 eV with the supercell's settings. These values leave out spin–orbit coupling, which narrows the ground state's gap by 0.05 eV. Unless it is said below, a deep level stays put while those edges move, so its depth changes by that edge's shift.", "The formation energies and levels are from single points in our DFT code with r²SCAN, at the same k-point, on the structures that VASP relaxed: the perfect cell's and the defect's at charges of +3, +2, +1, 0 and −1. The elements' energies are our DFT code's too, as the chemical potentials are. The structures, the spins, the orbitals that decide which states count and the band masses are VASP's. So are r²SCAN's own gap and band edges above.", "The level (+2/+1) isn't given: a further electron may well be held like the one before it, but this method can't show how deeply. It isn't known whether the defect can turn negative.", "At a charge of +2, with one unpaired electron and 72% of the atoms' spin on two N and two W, it has 2 N at 1.18 Å, where W had 4 N at 1.84 Å (of which 2 N are now 3.25 Å away), and lies 1.6 Å off the site, and 2 N atoms have moved 1.0 Å off their sites, and two N have formed a bond of 1.21 Å. At a charge of +3, with two unpaired electrons and 59% of the atoms' spin on two N and two W, it has 2 N at 1.17 Å, where W had 4 N at 1.84 Å (of which 2 N are now 3.18 to 3.21 Å away), and lies 1.6 Å off the site, and 2 N atoms have moved 1.0 to 1.1 Å off their sites, and two N have formed a bond of 1.18 Å.", "At a charge of −1 it or the atoms near it can rearrange, but the best such structure that was found misses being stable by 0.60 eV where it comes nearest: it has 2 N at 1.28 Å, where W had 4 N at 1.84 Å (of which 2 N are now 3.06 to 3.25 Å away), and lies 1.4 Å off the site, and 2 N atoms have moved 1.1 Å off their sites, and two N have formed a bond of 1.23 Å.", "By these energies the crystal can't form from N₂ at 1000 K and 1 bar (−1.03 eV for N), so, of the growths that its competing phases allow, the one that needs the least of that gas is taken, whether or not it is the best. These energies put the crystal 163 meV per atom above its competing phases of other formulas, so it is taken as level with them, which narrows the chemical potentials' range or fixes them.", "These further numbers aren't settled. By r²SCAN's own states, at +3, +2, +1, 0 and −1, (+2/+1) lies 0.10 eV inside the conduction band, and (+1/0) lies 0.15 eV inside the conduction band.", "Whether a charge more negative than +1 is stable isn't known, since that turns on an energy that this method can't give.", "These numbers aren't settled, and are only for information. With the Fermi level at the valence-band top, the formation energy came out at 5.12 eV or less at a charge of +1, 6.49 eV or less at 0 and 8.46 eV at −1. A bound isn't a run's energy, but that of the next charge with a weakly bound carrier added.", "No growth is in equilibrium with so unstable a crystal. Its own atoms' chemical potentials are on average 0.16 eV higher than those that are used, and one element's may be many times that, which would shift the formation energies, but not the levels.", "The remark that a lower form exists rests on a run at a charge of −3, beyond the charges that were calculated here. So a further charge may be stable, but that doesn't show a lower form at any of these.", "The remaining notes are on the crystal's structure and ground state.", "The crystal's relaxation moved far from the starting structure.", "The crystal's relaxation began in space group I-42d with 6 atoms in the primitive cell, and ended within 0.03 Å of the higher symmetry of space group Fd-3m.", "Another structure of this formula, one from the Materials Project in space group P6_3/mmc, lies 59 meV per atom below the crystal.", "At its size, the gap in r²SCAN is typically 20 to 40% too narrow, by our tests, and can be under half the real one."]}, "run_times": {"this_property": ["Our DFT code, r²SCAN single point (6 atoms, 6×6×6 k-mesh): 8 s on 4 vCPUs (AMD EPYC).", "Our DFT code, HSE06 single point with band energies (6 atoms, 5×5×5 k-mesh, bands at 1 k-point): 33 s on 16 vCPUs (AMD EPYC).", "Our DFT code, HSE06 single point (6 atoms, 5×5×5 k-mesh): 28 s on 16 vCPUs (AMD EPYC).", "Our DFT code, r²SCAN single point with band energies (6 atoms, 5×5×5 k-mesh, bands at 4 k-points): 5 s on 4 vCPUs (AMD EPYC).", "Our DFT code, r²SCAN DFPT Γ-point phonons, permittivity and Born charges with their ground state (6 atoms, 5×5×5 k-mesh, 8×8×8 k-mesh for the density and further k-points of its own for the field's response): 36 s on 16 vCPUs (AMD EPYC).", "pydefect, finite-size charge corrections, 23 runs: 2 to 4 s each on 4 vCPUs, summing to 56 s.", "Our DFT code, r²SCAN single point, 6 runs (48 atoms, 1 k-point): from 38 s (charged cell) to 71 s (spin-polarised, charged cell) on 4 vCPUs (Intel Xeon), summing to 5.4 min.", "Its runs, timed or not, include those on the perfect crystal, and any on an element, but not those behind its hull of competing phases."]}}